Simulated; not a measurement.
{"material": "amorphous SiO₂/largely crystalline HfO₂ with an oxide layer of 75% B and 25% Ba", "family": "dipole layers between amorphous silica and largely crystalline hafnia", "design": {"dopant": "B", "codopant": "Ba", "share": 25}, "added_cations_1e14_per_cm2": {"B": 5.44, "Ba": 1.81}, "method": "Learned potentials made this structure. NEP89 quenched the two films, and PET-MAD relaxed them, and then, with every mass set to 25 u, melted the middle of the stack at 5000 K, held it at 3200 K for 4.5 ps, cooled it to 1400 K in 9 ps and then to 100 K, and relaxed it. r²SCAN at 500 eV (PAW, Γ point, dipole correction) then relaxed it for up to 12 steps, towards 0.12 eV/Å. Atoms tagged 0 stayed where the potentials put them, and those tagged 2 moved as one body. The undoped stacks' and crystalline oxides' values were calculated beforehand in the DFT code, with the same PAW files. A threshold shift is the vacuum step of a blank, which is the same stack with a layer of HfO₂, less this stack's.", "check_against_measurements": "This method missed its check: for six elements, differences between mean shifts were 0.32 V off, where 0.25 was allowed and predicting no change gives 0.44. That supports a large change's direction, and not its size. The other quantities are unchecked. No measured shift was compared for B. No measured shift was compared for Ba.", "limits": "There is no silicon channel, gate metal or fixed charge, and the layer was put at the interface by hand. The potentials have no explicit long-range electrostatics. PET-MAD's energies favour large dipoles more than r²SCAN's do, so it probably exaggerates differences between layers. The slab's free faces can set its gap. The melt's height is fixed by an assumed volume for each oxide, which the added thickness mostly repeats.", "note": "This is one small glass. Its step scatters from glass to glass by 0.6 to 1.2 V, depending on the layer, so only the mean of many is a prediction. A state's shares are as the DFT code divides it among the atoms, and another division would give other shares.", "zero_of_the_shifts": "The blank only adds HfO₂ to HfO₂, which should shift nothing, yet its vacuum step lies 0.26 ± 0.05 V from that of the stack with no layer, for an unknown cause. So the zero of these shifts is unsure by about that much, and those from the blank were mostly more negative than the measured ones.", "threshold_shift_of_all_cells_V": {"mean": -0.662, "standard_error": 0.083, "cells": 128, "mean_from_the_stack_with_no_layer": -0.397}, "r2SCAN": {"vacuum_step_hafnia_less_silica_eV": 0.558, "slab_gap_eV": 3.525, "highest_filled_state_shares": {"O": 0.95, "Si": 0.0, "Hf": 0.05, "B": 0.0, "Ba": 0.0}, "lowest_empty_state_shares": {"O": 0.71, "Si": 0.27, "Hf": 0.0, "B": 0.01, "Ba": 0.0}, "threshold_shift_V": -2.176, "largest_force_left_eV_per_angstrom": 0.102, "dopants": {"B": {"effective_coordination_number": 3.06, "oxygen_bond_angstrom": 1.383, "share_of_its_oxygens_on_Si": 0.12, "share_of_its_oxygens_on_Hf": 0.76}, "Ba": {"effective_coordination_number": 6.16, "oxygen_bond_angstrom": 2.766, "share_of_its_oxygens_on_Si": 0.07, "share_of_its_oxygens_on_Hf": 0.86}}, "Si_O_Si_bridges": 47, "oxygens_on_one_Si": 2, "O_O_bonds": 0}, "structure_from_the_learned_potentials": {"cell_angstrom": [10.5, 10.5, 29.0], "elements": "O O O O Si O Si O O O O O Si O O Si Si Si O Si Si O O O Si O Si O O Si O O O Si O O O O O Si Si O O Si O O O O O Si Si O O O O O O Si Si O Si O O O Si Si O O Si O O Si O O Hf Hf O O O O O O O O O Hf Hf O Hf O Hf Hf Hf Hf O O Hf O Hf O O O O O O O O Hf Hf O Hf Hf Hf O O O Hf O O O O O O Hf O Hf O O O O O O Hf Hf O O O Hf O O O O Hf Hf B O O O O O B O O B B Ba B B O O O O Ba", "tags": "1011000011011110101110010000111011011111000100010111010000001110010100101121121211222112121112222122121112122222112222212112111112122121111222121111111111111111111", "positions_angstrom": [[3.682, 8.103, 10.249], [8.443, 6.073, 7.859], [6.317, 5.329, 12.575], [4.973, 10.024, 11.701], [9.724, 2.888, 8.341], [2.887, 0.908, 8.045], [4.263, 3.494, 7.013], [10.034, 6.24, 5.85], [0.97, 9.313, 10.039], [0.866, 0.574, 12.081], [4.219, 4.968, 6.346], [10.003, 6.62, 10.249], [3.633, 1.74, 9.206], [4.894, 5.849, 10.485], [0.908, 5.955, 12.486], [7.697, 0.242, 5.871], [2.162, 1.968, 12.01], [8.454, 5.959, 6.226], [6.887, 1.479, 11.213], [2.074, 5.017, 11.828], [4.874, 5.913, 12.109], [3.634, 6.554, 8.208], [2.22, 6.694, 6.044], [9.142, 1.268, 12.319], [1.938, 1.7, 6.959], [7.77, 4.581, 5.636], [6.352, 8.117, 6.13], [4.83, 7.526, 5.986], [7.758, 5.404, 10.226], [5.91, 0.329, 10.637], [8.274, 3.598, 11.917], [3.028, 2.708, 6.257], [8.927, 8.823, 9.044], [9.072, 5.648, 9.286], [8.655, 2.882, 7.153], [9.086, 2.114, 9.709], [4.726, 7.489, 12.576], [3.526, 5.119, 12.601], [2.745, 1.658, 10.547], [8.37, 2.141, 11.195], [7.491, 9.409, 8.514], [9.236, 10.458, 5.427], [0.541, 7.594, 7.944], [1.108, 9.421, 11.639], [6.641, 9.567, 5.398], [3.904, 3.24, 8.605], [10.012, 4.357, 8.975], [6.776, 9.702, 9.91], [6.643, 8.289, 7.713], [3.604, 6.542, 9.776], [7.758, 5.124, 11.826], [2.548, 9.102, 12.276], [7.672, 0.173, 7.505], [8.87, 5.734, 16.359], [0.144, 10.117, 7.712], [0.609, 8.67, 5.543], [5.844, 3.1, 6.842], [0.024, 8.908, 8.792], [0.727, 7.261, 6.344], [7.322, 1.73, 5.318], [10.161, 6.814, 11.87], [1.518, 3.476, 11.84], [2.327, 5.698, 10.357], [1.306, 0.767, 5.787], [0.179, 10.134, 6.081], [4.031, 8.705, 11.719], [0.671, 2.4, 7.76], [8.787, 6.209, 12.525], [3.73, 6.478, 6.61], [7.495, 7.1, 5.584], [5.032, 1.039, 9.504], [7.357, 3.101, 6.225], [8.709, 9.158, 17.041], [5.119, 1.792, 20.137], [7.442, 7.092, 23.254], [2.064, 3.353, 19.646], [2.33, 6.708, 16.614], [8.59, 1.842, 23.681], [4.133, 4.304, 15.944], [8.916, 3.594, 21.868], [6.468, 1.801, 18.104], [10.326, 8.833, 20.077], [3.34, 5.339, 23.679], [0.942, 3.59, 21.676], [0.903, 8.842, 23.634], [0.829, 0.087, 19.503], [8.801, 1.908, 18.297], [8.591, 8.84, 23.682], [5.901, 3.519, 19.399], [6.19, 3.594, 21.669], [5.872, 7.19, 19.502], [0.234, 6.382, 15.991], [3.595, 5.295, 17.701], [7.442, 3.592, 23.255], [3.346, 8.846, 23.678], [6.149, 8.844, 23.623], [4.782, 8.844, 22.148], [8.12, 1.696, 16.436], [10.033, 8.843, 22.159], [3.345, 1.843, 23.677], [5.159, 5.372, 20.04], [3.661, 3.592, 21.861], [7.526, 6.495, 18.783], [6.683, 8.842, 18.225], [1.811, 3.537, 17.574], [3.666, 7.093, 21.868], [10.302, 0.495, 14.27], [4.781, 1.844, 22.148], [7.445, 0.091, 23.255], [0.901, 1.844, 23.636], [10.033, 1.844, 22.16], [2.195, 3.591, 23.258], [5.868, 0.103, 19.368], [2.098, 8.787, 18.88], [8.914, 7.096, 21.863], [6.145, 5.343, 23.626], [2.195, 7.092, 23.259], [6.192, 7.091, 21.667], [0.944, 7.095, 21.675], [7.947, 3.63, 19.138], [3.665, 0.095, 21.861], [4.554, 7.069, 17.936], [4.476, 10.342, 17.745], [2.2, 0.092, 23.26], [0.721, 4.4, 15.687], [0.997, 7.136, 19.598], [3.87, 3.548, 18.836], [10.115, 1.717, 20.006], [2.295, 1.439, 19.584], [0.897, 5.347, 23.627], [2.311, 5.566, 19.329], [8.587, 5.345, 23.678], [4.779, 5.342, 22.15], [8.979, 5.279, 18.396], [6.149, 1.845, 23.622], [0.0, 6.769, 17.913], [10.154, 5.489, 20.048], [10.345, 9.902, 15.973], [4.965, 8.92, 20.094], [8.918, 0.092, 21.869], [0.944, 0.092, 21.679], [6.193, 0.092, 21.669], [3.112, 8.537, 17.138], [10.029, 5.346, 22.154], [7.904, 9.47, 18.069], [6.192, 0.343, 16.104], [5.806, 4.557, 17.498], [9.993, 3.526, 17.6], [4.718, 8.987, 15.866], [1.818, 9.725, 16.188], [10.192, 0.805, 13.001], [8.008, 0.017, 18.984], [2.95, 1.734, 13.31], [5.347, 3.833, 16.408], [6.711, 1.646, 16.597], [6.988, 7.35, 15.95], [0.646, 3.787, 16.888], [5.194, 10.064, 16.561], [10.457, 8.402, 12.188], [10.262, 8.075, 15.134], [10.471, 0.582, 17.693], [5.859, 2.673, 15.923], [3.147, 1.806, 15.777]]}, "structure_after_r2SCAN": {"cell_angstrom": [10.5, 10.5, 29.0], "elements": "O O O O Si O Si O O O O O Si O O Si Si Si O Si Si O O O Si O Si O O Si O O O Si O O O O O Si Si O O Si O O O O O Si Si O O O O O O Si Si O Si O O O Si Si O O Si O O Si O O Hf Hf O O O O O O O O O Hf Hf O Hf O Hf Hf Hf Hf O O Hf O Hf O O O O O O O O Hf Hf O Hf Hf Hf O O O Hf O O O O O O Hf O Hf O O O O O O Hf Hf O O O Hf O O O O Hf Hf B O O O O O B O O B B Ba B B O O O O Ba", "tags": "1011000011011110101110010000111011011111000100010111010000001110010100101121121211222112121112222122121112122222112222212112111112122121111222121111111111111111111", "positions_angstrom": [[3.733, 8.131, 10.221], [8.443, 6.073, 7.859], [6.346, 5.344, 12.563], [4.982, 10.061, 11.673], [9.724, 2.888, 8.341], [2.887, 0.908, 8.045], [4.263, 3.494, 7.013], [10.034, 6.24, 5.85], [1.013, 9.304, 9.992], [0.894, 0.605, 11.931], [4.219, 4.968, 6.346], [10.028, 6.615, 10.24], [3.667, 1.729, 9.194], [4.915, 5.855, 10.479], [0.927, 5.95, 12.478], [7.697, 0.242, 5.871], [2.204, 1.968, 12.0], [8.454, 5.959, 6.226], [6.879, 1.524, 11.166], [2.11, 5.022, 11.826], [4.901, 5.93, 12.108], [3.634, 6.554, 8.208], [2.22, 6.694, 6.044], [9.155, 1.249, 12.252], [1.938, 1.7, 6.959], [7.77, 4.581, 5.636], [6.352, 8.117, 6.13], [4.83, 7.526, 5.986], [7.763, 5.429, 10.216], [5.925, 0.352, 10.612], [8.311, 3.614, 11.879], [3.028, 2.708, 6.257], [8.928, 8.812, 9.026], [9.083, 5.654, 9.289], [8.655, 2.882, 7.153], [9.085, 2.11, 9.681], [4.755, 7.509, 12.539], [3.552, 5.145, 12.6], [2.843, 1.657, 10.556], [8.375, 2.152, 11.175], [7.491, 9.409, 8.514], [9.236, 10.458, 5.427], [0.541, 7.594, 7.944], [1.141, 9.435, 11.594], [6.641, 9.567, 5.398], [3.904, 3.24, 8.605], [10.012, 4.357, 8.975], [6.807, 9.711, 9.917], [6.643, 8.289, 7.713], [3.631, 6.565, 9.78], [7.783, 5.136, 11.816], [2.57, 9.114, 12.238], [7.672, 0.173, 7.505], [9.291, 5.586, 16.004], [0.144, 10.117, 7.712], [0.609, 8.67, 5.543], [5.844, 3.1, 6.842], [0.024, 8.908, 8.792], [0.727, 7.261, 6.344], [7.322, 1.73, 5.318], [10.189, 6.828, 11.865], [1.58, 3.481, 11.796], [2.351, 5.732, 10.363], [1.306, 0.767, 5.787], [0.179, 10.134, 6.081], [4.06, 8.729, 11.704], [0.671, 2.4, 7.76], [8.808, 6.227, 12.509], [3.73, 6.478, 6.61], [7.495, 7.1, 5.584], [5.073, 1.016, 9.422], [7.357, 3.101, 6.225], [9.132, 8.955, 16.74], [5.519, 1.646, 19.768], [7.856, 6.948, 22.886], [2.48, 3.278, 19.339], [2.75, 6.562, 16.243], [9.004, 1.698, 23.314], [4.538, 4.183, 15.571], [9.33, 3.449, 21.501], [6.838, 1.646, 17.722], [10.743, 8.692, 19.703], [3.754, 5.194, 23.312], [1.356, 3.445, 21.308], [1.317, 8.697, 23.267], [1.24, -0.039, 19.158], [9.202, 1.762, 17.927], [9.005, 8.696, 23.314], [6.304, 3.369, 19.028], [6.605, 3.45, 21.302], [6.286, 7.045, 19.152], [0.659, 6.214, 15.618], [4.012, 5.172, 17.351], [7.856, 3.448, 22.888], [3.76, 8.701, 23.311], [6.564, 8.699, 23.256], [5.196, 8.7, 21.781], [8.51, 1.575, 16.07], [10.448, 8.698, 21.792], [3.759, 1.698, 23.31], [5.569, 5.225, 19.656], [4.075, 3.448, 21.493], [7.946, 6.347, 18.418], [7.09, 8.692, 17.89], [2.187, 3.553, 17.272], [4.08, 6.948, 21.501], [10.407, 0.349, 14.085], [5.195, 1.7, 21.781], [7.859, -0.053, 22.888], [1.315, 1.699, 23.269], [10.447, 1.699, 21.793], [2.609, 3.446, 22.891], [6.269, -0.041, 19.011], [2.496, 8.656, 18.491], [9.328, 6.951, 21.496], [6.559, 5.199, 23.258], [2.609, 6.948, 22.892], [6.606, 6.946, 21.3], [1.358, 6.951, 21.307], [8.348, 3.476, 18.768], [4.079, -0.049, 21.494], [4.989, 6.94, 17.554], [4.881, 10.176, 17.357], [2.614, -0.052, 22.893], [1.114, 4.224, 15.299], [1.409, 7.004, 19.234], [4.28, 3.402, 18.438], [10.5, 1.562, 19.643], [2.675, 1.36, 19.171], [1.312, 5.202, 23.26], [2.779, 5.466, 19.022], [9.002, 5.201, 23.311], [5.193, 5.198, 21.783], [9.392, 5.123, 18.033], [6.563, 1.701, 23.255], [0.444, 6.576, 17.542], [10.593, 5.321, 19.673], [10.744, 9.703, 15.693], [5.364, 8.774, 19.724], [9.332, -0.052, 21.502], [1.358, -0.053, 21.312], [6.607, -0.053, 21.301], [3.529, 8.389, 16.763], [10.443, 5.201, 21.787], [8.318, 9.306, 17.748], [6.586, 0.21, 15.714], [6.229, 4.425, 17.114], [10.388, 3.356, 17.214], [5.132, 8.836, 15.47], [2.235, 9.577, 15.815], [10.231, 0.771, 12.872], [8.415, -0.123, 18.629], [2.956, 1.684, 13.303], [5.752, 3.705, 16.026], [7.103, 1.511, 16.218], [7.344, 7.123, 15.686], [1.035, 3.675, 16.53], [5.604, 9.915, 16.165], [10.471, 8.425, 12.104], [10.689, 7.911, 14.777], [10.891, 0.44, 17.341], [6.254, 2.542, 15.545], [3.51, 1.674, 15.766]]}, "run_times": ["melt and quench of 2 cells with the learned potential PET-MAD, 64 runs (163 atoms): 2,264 to 5,945 s each on 4 vCPUs (AMD EPYC, Intel Xeon).", "r²SCAN relaxation, 128 runs (163 atoms): 100 to 1,123 s each on 16 vCPUs (AMD EPYC, Intel Xeon).", "HSE06 single point, 4 runs (163 atoms): 363 to 443 s each on 16 vCPUs (AMD EPYC)."]}